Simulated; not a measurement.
{"formula": "Sr6HfO8", "space_group": "Fm-3m", "property": "Seebeck coefficient against doping and temperature", "of": {"carriers": "holes"}, "method": {"name": "Boltzmann equation at a constant relaxation time, on r²SCAN's bands with spin–orbit coupling", "program": "The DFT code and BoltzTraP2 26.3.1"}, "notes": ["BoltzTraP2 interpolated the bands from 39 k-points that symmetry leaves distinct, and misses further points near the edges by about 3 meV.", "Each mass is that of one parabolic band with as many holes and the same conductivity or Seebeck coefficient.", "While one sign of carrier conducts, the coefficient depends on how the relaxation time changes with energy, and not on its length. The second set of values has scattering in proportion to the density of states, which in doped crystals missed measurements by more, nearly always falling short, and sometimes had the wrong sign.", "Doping only moves the Fermi level in the static crystal's bands, which is crude at 10²¹ per cm³. Phonon drag and polarons are left out, and whether the crystal can be so doped or so heated isn't calculated.", "The remaining notes are on the crystal's structure and ground state.", "The gap in r²SCAN is typically 20 to 30% too narrow, by our tests."], "caution": "Some of these results are doubtful; see the notes after them.", "values": {"net_doping_per_cm3": [1e+18, 1e+19, 1e+20, 1e+21], "seebeck_coefficient_microvolt_per_K": {"300 K": [791, 593, 395, 199], "600 K": [848, 649, 451, 252], "900 K": [888, 690, 492, 294]}, "seebeck_coefficient_with_scattering_by_density_of_states_microvolt_per_K": {"300 K": [710, 512, 318, 150], "600 K": [810, 612, 414, 221], "900 K": [863, 665, 467, 271]}, "conductivity_over_relaxation_time_1e18_per_ohm_m_s": {"300 K": [0.0084, 0.084, 0.84, 8.3], "600 K": [0.0062, 0.062, 0.61, 5.9], "900 K": [0.0048, 0.048, 0.48, 4.6]}, "fermi_level_below_the_valence_band_top_eV": {"300 K": [-0.16, -0.1, -0.04, 0.02], "600 K": [-0.4, -0.28, -0.16, -0.03], "900 K": [-0.65, -0.47, -0.29, -0.11]}, "conductivity_mass_in_electron_masses": {"300 K": [3.3, 3.3, 3.3, 3.4], "600 K": [4.6, 4.6, 4.6, 4.8], "900 K": [5.9, 5.9, 5.9, 6.1]}, "seebeck_mass_in_electron_masses": {"300 K": [10, 10, 10, 9.5], "600 K": [7.8, 7.8, 7.7, 7.5], "900 K": [7.1, 7.1, 7.1, 7.0]}, "highest_power_factor_over_relaxation_time_1e10_W_per_m_K2_s": {"300 K": 33, "600 K": 38, "900 K": 40}, "doping_at_that_power_factor_per_cm3": {"300 K": 1e+21, "600 K": 1e+21, "900 K": 1e+21}, "seebeck_coefficient_at_that_power_factor_microvolt_per_K": {"300 K": 199, "600 K": 252, "900 K": 294}, "gap_of_these_bands_eV": 4.11}, "structure": {"cell": {"a": 10.132}, "sites": [["Sr", "24d", 0, 0.25, 0.25], ["Hf", "4a", 0, 0, 0], ["O", "8c", 0.25, 0.25, 0.25], ["O", "24e", 0.2098, 0, 0]], "relaxed_in": "r²SCAN", "starting_structure": "a calculated one, made by putting other elements into a structure from the Materials Project or the Crystallography Open Database and relaxing it with the learned potential PET-OMat"}, "ground_state": {"method": "r²SCAN", "program": "dft", "energy_above_hull_meV_per_atom": 24, "magnetic_order": "none"}, "notes_on_the_results": {"notes": ["The bands have a gap of 4.11 eV, against a gap of 4.14 eV without spin–orbit coupling.", "Within 0.3 eV of their top, the valence bands have maxima at Γ (one valley, shared by 2 bands), at X (one valley, 0.03 eV lower), at X (3 valleys, 0.04 eV lower), at Γ (one valley, 0.08 eV lower) and further off at other points. Valleys with a barrier of under 15 meV between them count as one.", "The highest power factor is sought among the dopings of 10¹⁷ to 10²¹ per cm³ that give the coefficient the carriers' own sign, and leave the Fermi level within 0.5 eV of the gap. At 300, 600 and 900 K it is still rising at one of those limits."], "on_the_method": {"known_error": "In our only tests with gaps over 1 eV in r²SCAN, on three oxides and TiCoSb, whose gaps reach 2.2 eV, it fell short of all 14 measured coefficients, typically by a third."}}, "run_times": {"this_property": ["r²SCAN+SOC single point with band energies, 2 runs (15 atoms, 4×4×4 k-mesh): 9 s (bands at 16 k-points) and 29 s (bands at 53 k-points) on 16 vCPUs (AMD EPYC).", "r²SCAN+SOC single point with band energies (15 atoms, 4×4×4 k-mesh, bands at 2 k-points): 18 s on 4 vCPUs (AMD EPYC).", "BoltzTraP2, band interpolation and Boltzmann transport (15 atoms, 19 bands, 39 irreducible k-points): 7 s on 4 vCPUs (AMD EPYC).", "BoltzTraP2, band interpolation and search for valleys (15 atoms, 19 bands, 39 irreducible k-points): 3 s on 4 vCPUs (AMD EPYC).", "Together these used 12 vCPU-minutes."]}}